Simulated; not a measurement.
{"formula": "InPS4", "space_group": "P-42c", "property": "orbital make-up of the electronic states", "method": {"name": "r²SCAN+rVV10, with Löwdin's projections of the states", "program": "our DFT code", "known_error": "In our tests on 61 crystals, our DFT code and VASP agreed within 0.05 eV on a centre and 1 point on a share nine times in ten, but another choice of orbitals often changes a share by 10 to 60% of itself, and typically moves a centre by 0.1 eV, or by 0.3 for an early metal's d and 0.7 for a metal's p."}, "notes": ["Our DFT code projects the states on free atoms' orbitals, made orthogonal by Löwdin's method, and our own script averages over energy, so counts and shares are approximate.", "A shell's centre is the mean energy of the middle 80% of its filled states, over all its element's atoms, and its marks are the means around their 10% and 90% points. Its count includes its share of the bonds, so a formally empty shell has one too.", "Energies are from the valence-band top, and states are counted down to −17 eV. A shell may have gaps between its marks, so its centre is a mean and needn't be a level. Weight in a distant band can pull a mark far out, and the centre too.", "The shares of the highest filled and the lowest empty state are means over any states that are degenerate with them. Those within 0.3 eV can differ, since a flatter band nearby can outweigh that state.", "The rest of the states lies in shells that aren't named, such as most elements' outer s, or in no orbital, as between the atoms.", "These states are calculated without spin–orbit coupling, which would split In 5p.", "The remaining notes are on the crystal's structure and ground state.", "The gap in r²SCAN+rVV10 is typically 20 to 30% too narrow, by our tests."], "caution": "The crystal's structure or ground state is in some doubt; see the notes after the results.", "structure": {"cell": {"a": 6.144, "c": 8.262}, "sites": [["In", "2a", 0, 0, 0.25], ["P", "2b", 0.5, 0, 0.25], ["S", "8n", 0.1942, 0.2989, 0.6104]], "relaxed_in": "r²SCAN+rVV10", "starting_structure": "a guess, made by putting other elements into another crystal's structure, and relaxing or resizing it with learned potentials"}, "values": {"filled_shells": {"In 5s": {"electrons_per_atom": 0.9, "centre_eV": -5.89, "lower_mark_eV": -12.8, "upper_mark_eV": -3.9}, "In 5p": {"electrons_per_atom": 1.5, "centre_eV": null, "lower_mark_eV": null, "upper_mark_eV": -1.3}, "P 3p": {"electrons_per_atom": 2.8, "centre_eV": null, "lower_mark_eV": null, "upper_mark_eV": -3.9}, "S 3p": {"electrons_per_atom": 4.5, "centre_eV": -2.22, "lower_mark_eV": -5.6, "upper_mark_eV": -0.4}}, "shares_within_0.3_eV_of_the_valence_band_top_percent": {"S 3p": 98, "In 5p": 1, "the rest": 2}, "shares_within_0.3_eV_of_the_conduction_band_bottom_percent": {"S 3p": 45, "In 5s": 30, "P 3p": 9, "In 5p": 1, "the rest": 16}, "shares_of_the_highest_filled_state_percent": {"S 3p": 98, "the rest": 1}, "shares_of_the_lowest_empty_state_percent": {"S 3p": 56, "In 5s": 18, "the rest": 26}}, "ground_state": {"method": "r²SCAN+rVV10", "program": "our DFT code", "energy_above_hull_meV_per_atom": 59, "magnetic_order": "none"}, "notes_on_the_results": {"notes": ["Part of In 5p lies far down, among the s bands, which pull its lower mark down to −14.4 eV, and can pull its centre too, which comes out at −5.70 eV, so neither is given as a value.", "Part of P 3p lies far down, among the s bands, which pull its lower mark down to −12.9 eV, and can pull its centre too, which comes out at −7.24 eV, so neither is given as a value.", "The remaining notes are on the crystal's structure and ground state.", "Another structure of this formula, a measured one (COD 2106498) in space group I-4, lies 58 meV per atom below the crystal."]}, "run_times": {"this_property": ["Our DFT code, r²SCAN+rVV10 single point with density of states (12 atoms, 48 k-points, 567-point k-mesh for the density of states): 27 s on 16 vCPUs (Intel Xeon)."]}}